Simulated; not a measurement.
{"formula": "Fe4CoGa2", "space_group": "R-3m", "property": "optical response and colour of a metal", "method": {"name": "r²SCAN", "program": "dft", "known_error": "In our tests on 21 metals, its reflectance near 633 nm missed the measured one by 4 percentage points in the median, but by 19 to 28 in copper, TiN and AuAl₂, and in an earlier test by 38 in VN."}, "notes": ["The spectrum is that of independent particles, without local fields or spin–orbit coupling. The free electrons' damping isn't calculated, but taken as 0.1 eV. The transitions between bands are smeared by 0.1 eV, and their lifetimes, which would smooth peaks and dips, are left out.", "A reflectance is a flat surface's at normal incidence, and the colour is that of its mirror reflection in daylight. They and ε are means over polarisations. The film is free-standing and has that mean ε, and the sunlight is AM1.5G. The sphere is far smaller than the wavelength, and a value for a range is a mean over photon energy. The dip is the lowest clear local minimum from 390 to 750 nm, and its place is only rough.", "These are the figures of the magnetic order that is given, and can change much with that order. The plasma energy and colour can be far off if the moments are false.", "The lowest plasmon is taken as the first energy at which ε₁ rises through zero with an ε₂ under 2, or under 5 if that zero is sharp. The strongest peak of energy loss can lie far higher. Over 8 eV ε₁ often grazes zero, so the plasmon can be many eV wide, and another zero could have counted. Its energy hasn't been tested against measurement.", "The remaining notes are on the crystal's structure and ground state.", "r²SCAN puts the magnetic metals Cr, Fe and Co too low in energy beside many of their compounds, so one that has been made can seem unstable, most of all where that element is among its competing phases.", "r²SCAN can give a metal moments that are too large, or that the real one lacks, and can choose the wrong order."], "structure": {"cell": {"a": 4.099, "c": 17.492}, "sites": [["Fe", "6c", 0, 0, 0.137], ["Fe", "6c", 0, 0, 0.4326], ["Co", "3a", 0, 0, 0], ["Ga", "6c", 0, 0, 0.2812]], "relaxed_in": "r²SCAN", "starting_structure": "a calculated one from the Alexandria database"}, "values": {"unscreened_plasma_energy_of_free_electrons_eV": 6.07, "least_unscreened_plasma_energy_over_polarisations_eV": 5.63, "polarisation_of_plasmon_and_onset": "across c", "lowest_plasmon_eV": 16.76, "interband_onset_eV": null, "reflectance_percent": {"450 nm": 46, "550 nm": 53, "633 nm": 57, "650 nm": 56}, "permittivity_at_633_nm": {"ε1": -3.7, "ε2": 18}, "dip_in_reflectance": {"wavelength_nm": 400, "reflectance_percent": 43}, "interband_ε2": {"0.5 eV": 43, "0.75 eV": 27, "1 eV": 17, "1.25 eV": 15, "1.5 eV": 17, "2 eV": 17, "3 eV": 11, "5 eV": 7.0}, "plasmonic_quality_−ε1/ε2_at_633_nm": 0.2, "colour_CIELAB": {"L*": 78, "a*": 0, "b*": 7, "C*": 7}, "sunlight_absorbed_by_an_opaque_piece_percent": 39, "daylight_through_a_10_nm_film_percent": 28, "width_of_hyperbolic_range_eV": 0.0, "absorption_of_a_small_sphere_in_water_um2_per_um3": {"400 to 700 nm": 19, "700 to 1350 nm": 6.5}, "mean_interband_ε2_from_800_to_2500_nm": 22}, "ground_state": {"method": "r²SCAN", "program": "dft", "energy_above_hull_meV_per_atom": 64, "magnetic_order": "ferromagnetic"}, "notes_on_the_results": {"notes": ["The free electrons' plasma energy is 6.07 eV (6.3 across c and 5.6 along c). The plasmon is given for light polarised across c, where the crystal conducts best. That polarisation's ε₁ first rises through zero at 3.08 eV, but with an ε₂ of 11 that is too damped to count as a plasmon. The lowest zero that is sharp, or has little loss, is the plasmon at 16.76 eV.", "Up to 8 eV, the mean ε₂ of the transitions between bands has local peaks of 19 at 1.8 eV and 9.0 at 6.8 eV. For light polarised across c, the ε₂ of the transitions between bands is already over 1 at 0.3 eV, the lowest energy that is looked at, so no onset is given. A clear window, in which it stays under 1 just above the plasmon, is looked for only where the plasmon lies under 5 eV.", "The absorption of a small sphere of it in water has no strong, clear peak between 0.5 and 5 eV, but rises to 61 μm² per μm³ by 5 eV. The sphere's plasmon needs ε₁ near −3.5 and a small ε₂.", "From 2.60 eV to 3.08 eV, ε₁ is negative for one polarisation and positive for another, and that is the widest of several such stretches. But to count as hyperbolic it has to be larger in size than ε₂ in both, and no such range is 0.05 eV wide. Within that stretch it comes nearest at 2.76 eV, where ε is −0.91 + 12i across c and 0.67 + 12i along c."]}, "run_times": {"this_property": ["r²SCAN single point with independent-particle optics (7 atoms, 1,323 k-points, 53 empty bands, spin-polarised): 69 min on 4 vCPUs (AMD EPYC)."]}}